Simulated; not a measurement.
{"formula": "Rb3Y3PuO8", "space_group": "R-3m", "property": "magnetic ground state among collinear orders", "method": {"name": "r²SCAN+U (U = 1 eV on Pu)", "program": "dft", "known_error": "Our tests don't give its error for the magnetic order of a compound of Np or Pu, and it can choose the wrong order, or give one to a crystal that really has none."}, "notes": ["The moments are spins alone, and a site's is that within a sphere whose radius is about 0.4 of its atom's shortest bond.", "The values with spin–orbit coupling rest on a further run, with no atom moved and the spins started along c. All the others leave it out. A small change in an actinide's spin doesn't show that the coupling matters little.", "The moments on plutonium are the spins alone, without the orbital moment, which opposes the spin and is usually as large or larger. The real moments on plutonium, and their order, may be quite different, or they may vanish.", "With spin–orbit coupling a gap in r²SCAN+U is usually too narrow, so it needn't be nearer the real one than the gap without."], "caution": "Some of these results are doubtful; see the notes after them.", "values": {"magnetic_order": "ferromagnetic", "kind_of_order_is_decided_in_this_method": false, "net_moment_μB_per_formula_unit": 4.0, "magnetisation_T": 0.17, "site_moments_μB": {"Pu": 3.56}, "with_spin_orbit": {"sizes_of_spin_moments_μB": {"Pu": 3.38}, "net_spin_moment_μB_per_formula_unit": 3.85}, "without_it_on_the_same_k_points": {"sizes_of_spin_moments_μB": {"Pu": 3.56}, "net_spin_moment_μB_per_formula_unit": 4.0}, "list_of_orders": [{"order": "spins opposed in none of the Pu–Pu pairs at 6.97 Å and all at 7.71 Å", "energy_meV_per_magnetic_atom": 0.0}, {"order": "parallel spins", "energy_meV_per_magnetic_atom": 0}, {"order": "spins opposed in 2/3 of the Pu–Pu pairs at 6.97 Å and 1/3 at 7.71 Å", "energy_meV_per_magnetic_atom": 0.1}, {"order": "spins opposed in 2/3 of the Pu–Pu pairs at 6.97 Å and 2/3 at 7.71 Å", "energy_meV_per_magnetic_atom": 0.2}]}, "structure": {"cell": {"a": 6.967, "c": 19.733}, "sites": [["Rb", "9d", 0.5, 0, 0.5], ["Y", "9e", 0.5, 0, 0], ["Pu", "3a", 0, 0, 0], ["O", "6c", 0, 0, 0.276], ["O", "18h", 0.163, 0.837, 0.055]], "relaxed_in": "r²SCAN+U (U = 1 eV on Pu)", "starting_structure": "a calculated one from the Alexandria database"}, "ground_state": {"method": "r²SCAN+U", "program": "dft", "energy_above_hull_meV_per_atom": 33}, "notes_on_the_results": {"notes": ["By their coarse meshes of k-points, the list's energies can be several meV off.", "The lowest orders that were compared lie within 1 meV per magnetic atom of each other, so in this method the crystal would order only below about 10 K, if at all, unless other pairs of spins couple more strongly.", "The magnetic order is undecided, since the lowest states are too close to rank with confidence. One of them has opposed spins and no net moment, and the values are for another.", "This is the lowest state found from four collinear starts. The list's distances and energies, per Pu, are from rougher runs with fewer k-points, on the structure relaxed from parallel spins. With the full k-points, and relaxed only where that promised a gain, the best other state lies within 0.1 meV per Pu of it. In the rougher runs, an opposed order at +0.1 meV per Pu has a gap in r²SCAN+U that is 0.10 eV wider than parallel spins'.", "The electrons with a U may settle in several states, and this is the lowest that a search found in this cell."]}}